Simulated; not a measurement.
{"formula": "Mn2V3O8", "space_group": "C2/m", "property": "infrared spectrum", "method": {"name": "r²SCAN+U (U = 1.7 eV on Mn and 1 eV on V), from the harmonic vibrations at Γ and the Born charges, with those charges from Berry phases, and with the electronic permittivity in HSE06", "program": "dft", "known_error": "In our tests of r²SCAN on 200 measured infrared and Raman lines of 41 crystals, half of the frequencies were within 1.6% and nine in ten within 7%, soft ones worst, but no intensity was compared with a measurement; none of those tests was on a magnet."}, "notes": ["In our tests HSE06's electronic permittivity was 5% below the measured one in MnO, and 7 to 25% below PBEsol+U's in four oxides.", "By symmetry, the optical modes are 10Ag + 8Bg, seen in Raman spectra alone; and 7Au + 11Bu, seen in infrared spectra alone.", "Only a few kinds of bond are examined in naming a mode's motion, so it may also stretch others.", "The magnetic order has less symmetry than the atoms, and the modes are averaged over its domains, so any splitting that it causes is left out.", "The lines are at their harmonic, transverse frequencies. Stability away from Γ wasn't calculated. Intensities are areas, averaged over directions and for a mole of the formula as it's written. A relative one has the largest as 100, and is null where symmetry forbids the line. Brackets give the direction of the field that is absorbed. Only the main shares of the kinetic energy are given.", "The remaining notes are on the crystal's structure and ground state.", "In our tests on oxides, the gap in r²SCAN with a U missed measured ones by 0.5 eV on average, and was about as often too wide as too narrow.", "r²SCAN+U can choose the wrong magnetic order, or give one to a crystal that really has none."], "structure": {"cell": {"a": 10.594, "b": 5.975, "c": 4.832, "beta": 111.08}, "sites": [["Mn", "4i", 0.2763, 0, 0.8408], ["V", "2a", 0, 0, 0], ["V", "4h", 0, 0.2732, 0.5], ["O", "4i", 0.1025, 0, 0.3977], ["O", "4i", 0.3945, 0, 0.5764], ["O", "8j", 0.1128, 0.2244, 0.8907]], "relaxed_in": "r²SCAN+U (U = 1.7 eV on Mn and 1 eV on V)", "starting_structure": "a calculated one from the Alexandria database"}, "values": {"infrared_active_lines": 18, "strongest_line_cm-1": 533, "its_intensity_km_per_mol": 3495, "total_intensity_km_per_mol": 15429, "highest_polar_longitudinal_frequency_cm-1": 817, "lines": [{"frequency_cm-1": 136, "symmetry": "Bg", "relative_intensity": null, "raman_active": true, "kinetic_energy": "Mn 65%, V 32%"}, {"frequency_cm-1": 151, "symmetry": "Bu (⊥ b)", "relative_intensity": 24, "raman_active": false, "kinetic_energy": "V 80%"}, {"frequency_cm-1": 164, "symmetry": "Ag", "relative_intensity": null, "raman_active": true, "kinetic_energy": "Mn 92%"}, {"frequency_cm-1": 166, "symmetry": "Au (∥ b)", "relative_intensity": 2, "raman_active": false, "kinetic_energy": "Mn 66%, V 25%"}, {"frequency_cm-1": 180, "symmetry": "Ag", "relative_intensity": null, "raman_active": true, "kinetic_energy": "Mn 89%"}, {"frequency_cm-1": 186, "symmetry": "Bu (⊥ b)", "relative_intensity": 30, "raman_active": false, "kinetic_energy": "Mn 63%, O 30%"}, {"frequency_cm-1": 206, "symmetry": "Bu (⊥ b)", "relative_intensity": 10, "raman_active": false, "kinetic_energy": "Mn 44%, V 32%, O 24%"}, {"frequency_cm-1": 211, "symmetry": "Bg", "relative_intensity": null, "raman_active": true, "kinetic_energy": "V 77%"}, {"frequency_cm-1": 230, "symmetry": "Ag", "relative_intensity": null, "raman_active": true, "kinetic_energy": "O 89%"}, {"frequency_cm-1": 251, "symmetry": "Au (∥ b)", "relative_intensity": 5, "raman_active": false, "kinetic_energy": "V 77%, O 19%"}, {"frequency_cm-1": 252, "symmetry": "Bg", "relative_intensity": null, "raman_active": true, "kinetic_energy": "O 95%"}, {"frequency_cm-1": 256, "symmetry": "Bu (⊥ b)", "relative_intensity": 76, "raman_active": false, "kinetic_energy": "O 61%, V 24%, Mn 16%", "motion": "stretches V–O"}, {"frequency_cm-1": 291, "symmetry": "Bg", "relative_intensity": null, "raman_active": true, "kinetic_energy": "V 50%, O 30%, Mn 20%"}, {"frequency_cm-1": 306, "symmetry": "Au (∥ b)", "relative_intensity": 60, "raman_active": false, "kinetic_energy": "O 74%, V 26%", "motion": "stretches V–O"}, {"frequency_cm-1": 317, "symmetry": "Au (∥ b)", "relative_intensity": 23, "raman_active": false, "kinetic_energy": "O 89%"}, {"frequency_cm-1": 323, "symmetry": "Bu (⊥ b)", "relative_intensity": 20, "raman_active": false, "kinetic_energy": "O 70%, V 22%"}, {"frequency_cm-1": 344, "symmetry": "Ag", "relative_intensity": null, "raman_active": true, "kinetic_energy": "V 67%, O 25%"}, {"frequency_cm-1": 348, "symmetry": "Bu (⊥ b)", "relative_intensity": 1, "raman_active": false, "kinetic_energy": "O 91%"}, {"frequency_cm-1": 369, "symmetry": "Bg", "relative_intensity": null, "raman_active": true, "kinetic_energy": "O 91%"}, {"frequency_cm-1": 382, "symmetry": "Ag", "relative_intensity": null, "raman_active": true, "kinetic_energy": "O 100%"}, {"frequency_cm-1": 421, "symmetry": "Ag", "relative_intensity": null, "raman_active": true, "kinetic_energy": "O 100%"}, {"frequency_cm-1": 436, "symmetry": "Bu (⊥ b)", "relative_intensity": 5, "raman_active": false, "kinetic_energy": "V 67%, O 33%"}, {"frequency_cm-1": 443, "symmetry": "Au (∥ b)", "relative_intensity": 38, "raman_active": false, "kinetic_energy": "O 92%", "motion": "stretches V–O"}, {"frequency_cm-1": 454, "symmetry": "Bg", "relative_intensity": null, "raman_active": true, "kinetic_energy": "O 92%", "motion": "stretches V–O"}, {"frequency_cm-1": 478, "symmetry": "Bu (⊥ b)", "relative_intensity": 4, "raman_active": false, "kinetic_energy": "O 94%", "motion": "stretches V–O"}, {"frequency_cm-1": 485, "symmetry": "Bg", "relative_intensity": null, "raman_active": true, "kinetic_energy": "O 92%", "motion": "stretches V–O"}, {"frequency_cm-1": 509, "symmetry": "Au (∥ b)", "relative_intensity": 6, "raman_active": false, "kinetic_energy": "O 87%", "motion": "stretches V–O"}, {"frequency_cm-1": 533, "symmetry": "Bu (⊥ b)", "relative_intensity": 100, "raman_active": false, "kinetic_energy": "O 59%, V 38%", "motion": "stretches V–O"}, {"frequency_cm-1": 539, "symmetry": "Ag", "relative_intensity": null, "raman_active": true, "kinetic_energy": "O 95%", "motion": "stretches V–O"}, {"frequency_cm-1": 582, "symmetry": "Bg", "relative_intensity": null, "raman_active": true, "kinetic_energy": "O 86%", "motion": "stretches V–O"}, {"frequency_cm-1": 615, "symmetry": "Ag", "relative_intensity": null, "raman_active": true, "kinetic_energy": "O 84%, V 16%", "motion": "stretches V–O"}, {"frequency_cm-1": 620, "symmetry": "Bu (⊥ b)", "relative_intensity": 13, "raman_active": false, "kinetic_energy": "O 87%", "motion": "stretches V–O"}, {"frequency_cm-1": 630, "symmetry": "Au (∥ b)", "relative_intensity": 3, "raman_active": false, "kinetic_energy": "O 97%", "motion": "stretches V–O"}, {"frequency_cm-1": 665, "symmetry": "Bu (⊥ b)", "relative_intensity": 24, "raman_active": false, "kinetic_energy": "O 75%, V 24%", "motion": "stretches V–O"}, {"frequency_cm-1": 679, "symmetry": "Ag", "relative_intensity": null, "raman_active": true, "kinetic_energy": "O 100%", "motion": "stretches V–O"}, {"frequency_cm-1": 690, "symmetry": "Ag", "relative_intensity": null, "raman_active": true, "kinetic_energy": "O 95%", "motion": "stretches V–O"}]}, "ground_state": {"method": "r²SCAN+U", "program": "dft", "energy_above_hull_meV_per_atom": 27, "magnetic_order": "antiferromagnetic"}, "notes_on_the_results": {"notes": ["The Born charges, as means over directions and each element's atoms, are 2.63 for Mn, 4.79 for V and −2.45 for O. A line's dipole needn't follow from the mean Born charges, since their principal values run from 2.12 to 3.48 for Mn, from 2.26 to 8.12 for V and from −3.91 to −1.22 for O."]}, "run_times": {"this_property": ["r²SCAN+U finite-difference Γ-point phonons with their ground state (26 atoms, 100 k-points, spin-polarised): 44 min on 16 vCPUs (Intel Xeon).", "r²SCAN+U single point with Berry-phase polarisation, 40 runs (26 atoms, 192 k-points, spin-polarised): 37 s to 3.4 min each on 16 vCPUs, summing to 81 min.", "HSE06 single point (26 atoms, 30 k-points, spin-polarised): 9.4 min on 16 vCPUs (Intel Xeon).", "HSE06 DFPT permittivity and Born charges with their ground state (26 atoms, 30 k-points, further k-points of its own for the field's response, spin-polarised): 13 min on 32 vCPUs (Intel Xeon).", "Together these used 43 vCPU-hours."]}}